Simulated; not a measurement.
{"formula": "Er2Ni2Al", "space_group": "Immm", "property": "electric field gradients and quadrupole couplings", "method": {"name": "r²SCAN", "program": "our DFT code", "known_error": "In our tests on 74 crystals, 83 quadrupole couplings of various elements lay typically 10% from the measured ones, and within 25% four times in five, though small ones can be far off."}, "notes": ["The gradients are for atoms at rest. Vzz is the tensor's principal value of largest size. A coupling is the size of eQVzz/h, for the isotope's tabulated quadrupole moment Q (Stone, IAEA, INDC(NDS)-0833, 2021).", "The gradient at Ni is less sure than the known error says. In our repeats of gradients over 0.3 × 10²¹ V/m² that passed our other checks, our DFT code's and VASP's sizes differed by over a quarter at 17 of 48 sites of Ni and 12 of 44 of Ir, against 4% of all others.", "In our tests on five metals of lanthanides with 4f in the core, each relaxed in both codes, our DFT code's and VASP's gradients at atoms other than the lanthanide and Pt differed by up to a quarter, and small ones and their asymmetries by more.", "Any hyperfine field from the 4f moments of Er is left out.", "The remaining notes are on the crystal's structure and ground state.", "Er is calculated as trivalent, with its 4f electrons held in the core, so their moment and levels are left out. Its PAW file is pslibrary's, regenerated with an added f projector that was set by agreement with VASP."], "caution": "Some of these results are doubtful; see the notes after them.", "structure": {"cell": {"a": 4.136, "b": 5.323, "c": 8.169}, "sites": [["Er", "4i", 0, 0, 0.2977], ["Ni", "4g", 0, 0.2668, 0], ["Al", "2b", 0, 0.5, 0.5]], "relaxed_in": "r²SCAN", "starting_structure": "a calculated one from the Materials Project"}, "values": {"sites": {"Er": {"Vzz_1e21_V_per_m2": null}, "Ni": {"Vzz_1e21_V_per_m2": 4.97, "asymmetry": 0.05, "isotope": "61Ni", "quadrupole_coupling_size_MHz": 19.5, "highest_NQR_line_MHz": 9.75}, "Al": {"Vzz_1e21_V_per_m2": 2.13, "asymmetry": 0.6, "Vzz_axis": "along c", "isotope": "27Al", "quadrupole_coupling_size_MHz": 7.54, "highest_NQR_line_MHz": 2.13}}}, "ground_state": {"method": "r²SCAN", "program": "our DFT code", "energy_above_hull_meV_per_atom": 0, "magnetic_order_without_4f_moments": "none"}, "notes_on_the_results": {"notes": ["In 10²¹ V/m², Vzz comes out as +8.94 (asymmetry 0.43) at Er. That isn't given as a value, since the 4f electrons are frozen as a round shell, which leaves out their own gradient.", "By Löwdin's projections, Al's p orbital along the axis of Vzz holds 0.87 electrons, and the two across it 0.90 each on average. These counts move charge from anions to cations, so they compare only between sites with like neighbours, and to about 0.03 electron. In our tests an imbalance of under 0.2 electron followed the gradient poorly.", "At Ni, a coarser mesh of k-points may change the gradient by up to a quarter, or by 0.04 × 10²¹ V/m² where it is small."]}, "run_times": {"this_property": ["Our DFT code, r²SCAN single point with electric field gradients (5 atoms, 4,608 k-points): 14 s on 16 vCPUs (AMD EPYC).", "Our DFT code, r²SCAN single point with electric field gradients (5 atoms, 2,025 k-points): 23 s on 4 vCPUs (AMD EPYC).", "Our DFT code, r²SCAN single point (5 atoms, 1,152 k-points): 14 s on 4 vCPUs (AMD EPYC).", "Together these used 6.2 vCPU-minutes."]}}